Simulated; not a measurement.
{"formula": "C13H11BrN2O", "space_group": "P-1", "property": "band gap", "method": {"name": "HSE06, without phonons or spin–orbit coupling, but for the values that name the coupling", "program": "dft", "known_error": ""}, "notes": ["HSE06's band edges were sought on its k-mesh, at points where the ground state's bands lie at or near their edges, and where its own levels pointed to a narrower gap. So a place that symmetry doesn't fix is usually taken from those bands, and is only rough.", "Coordinates of k are in the reciprocal axes of the conventional cell."], "structure": {"cell": {"a": 4.296, "b": 9.325, "c": 13.948, "alpha": 92.23, "beta": 95.17, "gamma": 95.02}, "sites": [["C", "2i", 0.0567, 0.1989, 0.2718], ["C", "2i", 0.0822, 0.7715, 0.5376], ["C", "2i", 0.1311, 0.3285, 0.428], ["C", "2i", 0.1546, 0.902, 0.6913], ["C", "2i", 0.2055, 0.3148, 0.3325], ["C", "2i", 0.2236, 0.8877, 0.5966], ["C", "2i", 0.2742, 0.8771, 0.0764], ["C", "2i", 0.2812, 0.8342, 0.1707], ["C", "2i", 0.2744, 0.4817, 0.8223], ["C", "2i", 0.4174, 0.7965, 0.0103], ["C", "2i", 0.4355, 0.417, 0.297], ["C", "2i", 0.4366, 0.3561, 0.8619], ["C", "2i", 0.4331, 0.3216, 0.958], ["H", "2i", 0.1045, 0.4405, 0.7621], ["H", "2i", 0.1579, 0.9714, 0.0568], ["H", "2i", 0.1471, 0.5302, 0.8777], ["H", "2i", 0.1696, 0.8945, 0.2242], ["H", "2i", 0.2426, 0.4185, 0.4739], ["H", "2i", 0.2765, 0.2689, 0.1697], ["H", "2i", 0.2671, 0.9909, 0.7379], ["H", "2i", 0.3126, 0.3858, 1.0069], ["H", "2i", 0.3911, 0.966, 0.5695], ["H", "2i", 0.4106, 0.8248, 0.9356], ["H", "2i", 0.4441, 0.4997, 0.6519], ["O", "2i", 0.1175, 0.1842, 0.1797], ["N", "2i", 0.42, 0.7199, 0.2015], ["N", "2i", 0.4981, 0.4095, 0.2087], ["Br", "2i", 0.1977, 0.7474, 0.4099]], "relaxed_in": "r²SCAN+rVV10", "starting_structure": "a measured one from the Crystallography Open Database"}, "values": {"band_gap_eV": 3.53, "gap_type": "indirect", "valence_top_at": "zone-boundary point k = (−0.5, 0.5, 0.5)", "conduction_bottom_at": "near k = (0.17, 0.29, 0.11)", "least_direct_gap_eV": 3.65, "least_direct_gap_at": "zone-boundary point k = (0.5, 0, 0)", "band_gap_with_spin_orbit_eV": 3.53}, "ground_state": {"method": "r²SCAN+rVV10", "program": "dft", "energy_above_hull_meV_per_atom": 266, "band_gap_eV": 2.75, "magnetic_order": "none"}, "notes_on_the_results": {"notes": ["Spin–orbit coupling doesn't change the gap in r²SCAN on this structure, and so is taken not to change HSE06's.", "The remaining notes are on the crystal's structure and ground state.", "Its volume ends 8% smaller than in the measured structure from which it began. The calculation leaves out thermal and zero-point expansion."]}, "run_times": {"this_property": ["HSE06 single point with band energies (56 atoms, 24 k-points, bands at 6 k-points): 48 s on 32 vCPUs (Intel Xeon).", "r²SCAN single point, 2 runs (56 atoms): 5 s (20 k-points) and 33 s (72 k-points) on 16 vCPUs.", "r²SCAN single point with band energies, 3 runs (56 atoms, 20 k-points): from 7 s (bands at 15 k-points) to 35 s (bands at 108 k-points) on 16 vCPUs, summing to 52 s.", "r²SCAN+SOC single point with band energies (56 atoms, 20 k-points, with a search for the band edges over many further k-points): 17 s on 16 vCPUs (AMD EPYC).", "Together these used 54 vCPU-minutes.", "Of these, the runs added for a study of the band edges with spin–orbit coupling (methods run: r²SCAN, r²SCAN+SOC) used 29 vCPU-minutes.", "A calculation may also rest on runs that weren't added for it."]}}